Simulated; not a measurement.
{"defect": "interstitial Cl", "place": "1.9 Å from the electrode's outer plane at interface 1", "stack": "monoclinic HfO₂(001) between Ti₃AlC(001) electrodes", "series": ["Interstitial Cl, in a stack of monoclinic HfO₂(001) between Ti₃AlC(001) electrodes, by its depth", "Interstitials at interface 1, in a stack of monoclinic HfO₂(001) between Ti₃AlC(001) electrodes, by the element", "Interstitial Cl at the interface, for monoclinic HfO₂ between electrodes, by the electrode"], "model": "The clean cell has 276 atoms and an area of 132 Å², with sides of 11.5 and 11.6 Å. It repeats the electrode and the oxide with no vacuum, so it's a shorted capacitor with two interfaces, whose outer planes of metal are 18.8 Å apart. The electrode is 5 atomic planes of cubic antiperovskite Ti₃AlC(001), ending in its planes of Ti and Al, as a stand-in for TiAlC. It's strained by −1.7% and −3.0% in the plane, to fit the oxide, which has r²SCAN's lattice. The oxide has its exact formula, with no further oxygen for the electrode. From interface 1 to 2, its planes of 10 cations have 10, 20, 20, 20, 20, 20 and 10 O atoms before, between and after them. The learned potential PET-MAD annealed its faces from 2200 K, with springs that kept the electrode whole and the layers from mixing. r²SCAN took the lowest of 2 such stacks, tried 14 local disturbances on it (none of the last round lowered it by over 0.06 eV), and relaxed its atoms and period. It is one model, and a real interface has many structures.", "method": "Plane-wave PAW DFT, with waves that fade out about a cutoff of 510 eV and end at 561, a shifted 2×2×1 k-mesh and 0.2 eV of Gaussian smearing, extrapolated to none. The meta-GGA r²SCAN relaxed all the atoms. The screened hybrid HSE06, the meta-GGA LAK and the GGA PBEsol are single points on its structures. Each functional's last run had a search for lower electronic states, and a free spin unless a note says otherwise. A hybrid gives the oxide the widest gap of these, and is the least suited to the metal. The learned potential PET-MAD tried it in 14 voids of this region, and relaxed 30 more starts around the best. r²SCAN relaxed 5 of the resulting forms. Before r²SCAN's lowest form was chosen, another learned potential relaxed 64 distortions of the best so far, and r²SCAN relaxed 3 of the new forms that it gave. The lattice is the clean stack's. Every formation energy includes r²SCAN's step to a 4×4×1 mesh, which is −0.00 eV. The oxide's band edges are its bulk's in the same functional, lined up by the potential at its inner atoms. The cell is neutral, so any charge on the defect comes from the electrodes, whose Fermi level sets it. Every value is for this cell's 7.5 × 10¹³ defects per cm², with no correction to a lone defect. Inside the oxide that density favours smaller charges, lowers a positive defect's levels and raises a negative one's. No value has vibrations or temperature.", "known_errors": "Against 10 measured barriers for electrons, in stacks with stoichiometric interfaces, HSE06 was 1.34 eV off on average (42% of their size), mostly too low. That failed our check, as it did no better between like cases than predicting no change. Against 8 measured barriers for electrons, in stacks with oxidised interfaces, HSE06 was 0.80 eV off on average (25% of their size), mostly too low. That failed our check, as it did no better between like cases than predicting no change. A defect's shift of the barrier had the measured sign in 9 of 9 cases in HSE06, as a median over sites, though 7 of those medians were under 0.1 eV. No formation energy or size of a shift was checked. Where this model's barriers differ from a real gate's, a defect inside the oxide can take another charge there, and its energy differs by about its charge times that. In r²SCAN, doubling the cell's area (at one k-point) lowered the formation energies of charged defects inside the oxide by 0.07 to 0.21 eV in HfO₂ (four cases, averaging 3.5% of their mean size) and by 0.4 to 0.5 eV in SiO₂ (three, 23%). It moved two in amorphous Al₂O₃ by −0.1 and +0.7 eV, the second of which had rebuilt the small cell's glass, and two at an interface by up to 0.06 eV. A harder search, from other random starts, agreed within 0.02 eV in 22 of 23 sampled cases, and lowered one O vacancy in a glass by 1.4 eV (23%). Both used only PET-MAD. Further starts from another learned potential lowered 5 of 50 cases by over 0.1 eV, by a median of 0.4 eV (19%) and up to 4.8, and the method says whether this case had those. No search annealed, so a lower form can still be missed, above all in a glass.", "notes": ["The barrier's shift is this form's, and not the defect's in general. In r²SCAN another form is 0.03 eV higher, and at this cell's density shifts it by +0.16 eV instead of −0.04.", "In PBEsol the oxide's inner atoms hold a little charge at the Fermi level, in the tails of the electrode's states or in states of their own.", "With a free spin HSE06 makes a false magnet of this electrode (0.12 μB on its average atom), which its values here include.", "In HSE06 the spins of far atoms differ from the clean stack's, which adds noise to that energy."], "conventions": "A formation energy exchanges atoms with Cl₂ molecules. Edges and peaks count from the Fermi level, and the near atoms' places from the defect, with z rising through the oxide from interface 1 to 2. The barrier runs from the Fermi level to the oxide's conduction edge. The bands' shift fades towards a far electrode because the two are shorted. The barrier's shift follows that of the bands back to the nearer interface, and a positive one raises the electrode's effective work function. A peak is one in the density of Kohn–Sham states on the oxide's atoms near the defect, between −5 and +2.8 eV, and isn't a charge transition level. An orbital of both spins that lay wholly on those atoms would count as two states.", "formation_energy_eV": {"HSE06": -1.2, "LAK": -0.99, "r²SCAN": -1.33, "PBEsol": -1.43}, "electron_barrier_of_the_clean_interface_eV": {"HSE06": 0.82, "LAK": 0.69, "r²SCAN": 0.57, "PBEsol": 0.41}, "shift_of_that_barrier_eV": {"HSE06": -0.05, "LAK": -0.05, "r²SCAN": -0.04, "PBEsol": -0.05}, "agreement_of_the_functionals": {"formation_energy": "the same sign in all, with a spread of 0.44 eV, or 36% of its mean size", "shift_of_the_barrier": "the same sign in all, with a spread of 0.01 eV"}, "relaxed_structure": {"r²SCAN": {"bonds_angstrom": {"Cl277": {"Al87": 2.25, "Hf111": 2.45, "Hf115": 2.58}}, "broken_bonds_angstrom": {"Al87–Hf111": 4.07}, "largest_move_of_a_host_atom_angstrom": {"within 5 Å": 0.52, "beyond": 0.17}, "near_atoms_angstrom": {"Cl277": [0.0, 0.0, 0.0], "Al87": [-0.34, -0.26, -2.21], "Hf111": [-0.03, 2.24, 0.98], "Hf115": [1.47, -1.68, 1.3], "O121": [-0.6, -1.99, 1.68], "O105": [2.66, -0.66, 0.01], "O126": [-1.38, 1.14, 2.19], "O97": [-2.9, -0.66, -0.02], "O135": [1.0, -0.35, 2.87], "Ti95": [2.69, -0.11, -1.88], "Ti81": [-0.3, 2.79, -1.89], "Hf107": [-2.33, -2.51, 0.76], "O100": [1.52, -3.16, -0.18], "O120": [1.74, 2.72, 1.58], "Hf112": [-3.28, 0.79, 1.28], "Hf141": [-1.0, -0.83, 3.4], "O101": [-0.55, 3.8, -0.1]}}}, "other_minima_without_the_electronic_search": {"r²SCAN": [{"eV_higher": 0.3, "bonded_to": "two Hf and one Ti", "spin_in_the_oxide_muB": 0.1}, {"eV_higher": 0.49, "bonded_to": "three Ti, two Hf and one Al", "spin_in_the_oxide_muB": 0.2}, {"eV_higher": 0.6, "bonded_to": "two Hf and one Al", "spin_in_the_oxide_muB": 0.4}, {"eV_higher": 0.84, "bonded_to": "two Hf, one Al and one Ti", "spin_in_the_oxide_muB": 0.4}]}, "electrons": {"HSE06": {"oxide_edges_nearest_the_defect_in_the_clean_stack_eV": {"valence": -4.86, "conduction": 0.82}, "those_edges_as_the_layer_of_defects_shifts_them_eV": {"valence": -4.9, "conduction": 0.78}, "peaks_that_it_adds_in_that_gap": "none found", "bader_electrons_gained_by_the_electrode": -0.62, "bader_charges": {"Cl277": -0.92, "Al87": -0.49, "Hf111": 2.35, "Hf115": 2.72}, "their_changes_from_the_clean_stack": {"Al87": 0.48, "Hf111": 0.16, "Hf115": 0.02}, "spin_on_the_near_atoms_muB": 1.02, "shift_of_the_oxide's_bands_eV_by_distance_from_that_interface": {"4 Å": -0.04, "7 Å": -0.03, "10 Å": -0.02, "12 Å": -0.02, "15 Å": 0.0}}, "LAK": {"oxide_edges_nearest_the_defect_in_the_clean_stack_eV": {"valence": -4.11, "conduction": 0.69}, "those_edges_as_the_layer_of_defects_shifts_them_eV": {"valence": -4.15, "conduction": 0.65}, "peaks_that_it_adds_in_that_gap": "none found", "bader_electrons_gained_by_the_electrode": -0.67, "bader_charges": {"Cl277": -0.91, "Al87": -0.72, "Hf111": 2.33, "Hf115": 2.73}, "their_changes_from_the_clean_stack": {"Al87": 0.51, "Hf111": 0.14, "Hf115": 0.03}, "spin_on_the_near_atoms_muB": 0.95, "shift_of_the_oxide's_bands_eV_by_distance_from_that_interface": {"4 Å": -0.04, "7 Å": -0.03, "10 Å": -0.02, "12 Å": -0.02, "15 Å": 0.0}}, "r²SCAN": {"oxide_edges_nearest_the_defect_in_the_clean_stack_eV": {"valence": -4.02, "conduction": 0.57}, "those_edges_as_the_layer_of_defects_shifts_them_eV": {"valence": -4.05, "conduction": 0.54}, "peaks_that_it_adds_in_that_gap": "none found", "bader_electrons_gained_by_the_electrode": -0.64, "bader_charges": {"Cl277": -0.92, "Al87": -0.52, "Hf111": 2.29, "Hf115": 2.67}, "their_changes_from_the_clean_stack": {"Al87": 0.51, "Hf111": 0.15, "Hf115": 0.03}, "spin_on_the_near_atoms_muB": 0.93, "shift_of_the_oxide's_bands_eV_by_distance_from_that_interface": {"4 Å": -0.03, "7 Å": -0.02, "10 Å": -0.02, "12 Å": -0.01, "15 Å": 0.0}}, "PBEsol": {"oxide_edges_nearest_the_defect_in_the_clean_stack_eV": {"valence": -3.56, "conduction": 0.41}, "those_edges_as_the_layer_of_defects_shifts_them_eV": {"valence": -3.59, "conduction": 0.38}, "peaks_that_it_adds_in_that_gap": "none found", "bader_electrons_gained_by_the_electrode": -0.61, "bader_charges": {"Cl277": -0.9, "Al87": -0.31, "Hf111": 2.2, "Hf115": 2.55}, "their_changes_from_the_clean_stack": {"Al87": 0.49, "Hf111": 0.15, "Hf115": 0.03}, "spin_on_the_near_atoms_muB": 0.56, "shift_of_the_oxide's_bands_eV_by_distance_from_that_interface": {"4 Å": -0.03, "7 Å": -0.03, "10 Å": -0.02, "12 Å": -0.01, "15 Å": 0.0}}}, "run_times": ["survey of an interstitial's places with the learned potential PET-MAD (277 atoms): 179 s on 16 vCPUs (AMD EPYC).", "search of the defect's forms with the learned potential PET-MAD (277 atoms): 312 s on 16 vCPUs (Intel Xeon).", "relaxation with r²SCAN (276 atoms): 187 s on 16 vCPUs (AMD EPYC).", "single point with r²SCAN, 2 runs (276 atoms): 1,720 to 3,830 s each on 32 vCPUs (AMD EPYC).", "relaxation with r²SCAN, 9 runs (276 to 277 atoms): 874 to 2,685 s each on 32 vCPUs (AMD EPYC, AMD EPYC 9755, Intel Xeon).", "relaxations with a learned potential, and not DFT (277 atoms): 11 s on one shared H100.", "single point with r²SCAN, 2 runs (277 atoms): 80 to 81 s each on one H100.", "single point with r²SCAN (276 atoms): 109 s on one H200.", "single point with HSE06 (276 atoms): 821 s on one H200.", "run in the DFT code that needed a larger machine (277 atoms): 4,447 s on 60 vCPUs (Intel Xeon).", "single point with HSE06 (277 atoms): 459 s on one H100.", "single point with LAK (276 atoms): 1,757 s on 32 vCPUs (AMD EPYC).", "single point with LAK (277 atoms): 96 s on one H100.", "single point with PBEsol, 2 runs (276 to 277 atoms): 1,761 to 4,325 s each on 32 vCPUs (AMD EPYC, Intel Xeon)."]}